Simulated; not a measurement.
{"formula": "TlBr", "space_group": "Fm-3m", "property": "orbital make-up of the electronic states", "method": {"name": "r²SCAN+rVV10, with Löwdin's projections of the states", "program": "our DFT code", "known_error": "In our tests on 61 crystals, our DFT code and VASP agreed within 0.05 eV on a centre and 1 point on a share nine times in ten, but another choice of orbitals often changes a share by 10 to 60% of itself, and typically moves a centre by 0.1 eV, or by 0.3 for an early metal's d and 0.7 for a metal's p."}, "notes": ["Our DFT code projects the states on free atoms' orbitals, made orthogonal by Löwdin's method, and our own script averages over energy, so counts and shares are approximate.", "A shell's centre is the mean energy of the middle 80% of its filled states, over all its element's atoms, and its marks are the means around their 10% and 90% points. Its count includes its share of the bonds, so a formally empty shell has one too.", "Energies are from the valence-band top, and states are counted down to −17 eV. A shell may have gaps between its marks, so its centre is a mean and needn't be a level. Weight in a distant band can pull a mark far out, and the centre too.", "The shares of the highest filled and the lowest empty state are means over any states that are degenerate with them. Those within 0.3 eV can differ, since a flatter band nearby can outweigh that state.", "The rest of the states lies in shells that aren't named, such as most elements' outer s, or in no orbital, as between the atoms.", "These states are calculated without spin–orbit coupling, which would split Br 4p and Tl 6p.", "The remaining notes are on the crystal's structure and ground state.", "A real form can lie above another if it is made at high pressure or temperature. DFT can also misrank two forms, as r²SCAN puts rutile above anatase, and hcp Co above bcc.", "Without spin–orbit coupling, the gap in r²SCAN+rVV10 of a halide of Tl or Pb is typically about 10% too narrow.", "With spin–orbit coupling a gap in r²SCAN+rVV10 is usually too narrow, so it needn't be nearer the real one than the gap without."], "values": {"filled_shells": {"Tl 6s": {"electrons_per_atom": 1.9, "centre_eV": -3.94, "lower_mark_eV": -5.2, "upper_mark_eV": -0.7}, "Tl 6p": {"electrons_per_atom": 0.8, "centre_eV": null, "lower_mark_eV": null, "upper_mark_eV": -1.5}, "Br 4p": {"electrons_per_atom": 5.4, "centre_eV": -2.08, "lower_mark_eV": -4.0, "upper_mark_eV": -0.9}}, "shares_within_0.3_eV_of_the_valence_band_top_percent": {"Br 4p": 61, "Tl 6s": 35, "Tl 6p": 3, "the rest": 1}, "shares_within_0.3_eV_of_the_conduction_band_bottom_percent": {"Tl 6p": 82, "Br 4p": 2, "Tl 6s": 1, "the rest": 15}, "shares_of_the_highest_filled_state_percent": {"Br 4p": 63, "Tl 6s": 37, "the rest": 1}, "shares_of_the_lowest_empty_state_percent": {"Tl 6p": 85, "the rest": 15}}, "structure": {"cell": {"a": 6.602}, "sites": [["Tl", "4a", 0, 0, 0], ["Br", "4b", 0.5, 0.5, 0.5]], "relaxed_in": "r²SCAN+rVV10", "starting_structure": "a calculated one from the Materials Project"}, "ground_state": {"method": "r²SCAN+rVV10", "program": "our DFT code", "energy_above_hull_meV_per_atom": 34, "magnetic_order": "none"}, "notes_on_the_results": {"notes": ["Part of Tl 6p lies far down, among the s bands, which pull its lower mark down to −14.4 eV, and can pull its centre too, which comes out at −4.21 eV, so neither is given as a value.", "The remaining notes are on the crystal's structure and ground state.", "The crystal lies 34 meV per atom above another structure of this formula, a measured one (COD 9008825) in space group Pm-3m."]}, "run_times": {"this_property": ["Our DFT code, r²SCAN+rVV10 single point with density of states (2 atoms, 7×7×7 k-mesh, 15×15×15 k-mesh for the density of states): 5 s on 4 vCPUs (AMD EPYC)."]}}